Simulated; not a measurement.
{"formula": "Dy2ZnS4", "space_group": "Pnma", "property": "point defect", "of": {"defect": "Zn on S's site", "site": ["S", "8d", 0.1681, 0.5154, 0.2454]}, "method": {"name": "r²SCAN supercell at one k-point, searched from several starting structures in PBEsol, corrected for its size, and set against HSE06's band edges", "program": "VASP 6.6.1, with our DFT code for the band edges and the permittivity, and pydefect 0.10.1 for the correction"}, "notes": ["Aligned by the mean electrostatic potential, HSE06's valence-band top lies 0.38 eV below r²SCAN's, and its conduction-band bottom 0.19 eV above r²SCAN's, whose gap is 2.75 eV with the supercell's settings. The 4f electrons of Dy are held in the core, so any band edge, level or trapping that they would bring is left out. Unless it is said below, a deep level stays put while those edges move, so its depth changes by that edge's shift.", "The remaining notes are on the crystal's structure and ground state.", "Dy is calculated as trivalent, with its 4f electrons held in the core, so their moment and levels are left out. Its PAW file is pslibrary's, regenerated with an added f projector that was set by agreement with VASP.", "The gap in r²SCAN is usually too narrow, but the 4f levels that are left out, above all Pr's and Tb's, can really lie inside a wide gap, and make the real one narrower still."], "caution": "Some of these results are doubtful; see the notes after them.", "structure": {"cell": {"a": 13.49, "b": 7.879, "c": 6.301}, "sites": [["Dy", "4a", 0, 0, 0], ["Dy", "4c", 0.2336, 0.25, 0.4939], ["Zn", "4c", 0.4081, 0.25, 0.911], ["S", "4c", 0.069, 0.25, 0.7419], ["S", "4c", 0.4098, 0.25, 0.2731], ["S", "8d", 0.1681, 0.5154, 0.2454]], "relaxed_in": "r²SCAN", "starting_structure": "a calculated one from the Materials Project"}, "values": {"host_band_gap_eV": 3.32, "stable_charges": [4, 2, 0, -1], "further_charges_may_be_stable": true, "transition_levels": [{"charges": "+4/+2", "above_valence_band_eV": 1.24, "below_conduction_band_eV": 2.08}, {"charges": "+2/0", "above_valence_band_eV": 2.43, "below_conduction_band_eV": 0.89}, {"charges": "0/-1", "above_valence_band_eV": 3.06, "below_conduction_band_eV": 0.26}], "formation_energy_with_fermi_level_at_valence_band_top_eV": {"+4": -4.03, "+3": -2.23, "+2": -1.55, "+1": 0.93, "0": 3.31, "-1": 6.36, "-2": 9.77}, "formation_energy_with_fermi_level_in_mid_gap_eV": 1.77, "growth_for_these_energies": {"favours_the_defect": "most", "chemical_potentials_from_elements_at_0_K_eV": {"Zn": 0.0, "S": -1.96}, "in_equilibrium_with": ["the phases into which the crystal would decompose, in its place", "elemental Zn", "solid ZnS from the Materials Project"]}, "opposite_growth": {"chemical_potentials_from_elements_at_0_K_eV": {"Zn": -1.92, "S": -0.04}, "in_equilibrium_with": ["the phases into which the crystal would decompose, in its place", "solid ZnS from the Materials Project", "solid Dy₂S₃ (structure by analogy)", "solid Dy₆S₁₁ (structure by analogy)"], "adds_to_formation_energy_eV": 3.84}, "unpaired_electrons": {"+4": 0, "+2": 0, "0": 0, "-1": 1}, "capture_of_a_carrier": {"charge_before": 0, "captures": "hole", "zero_phonon_line_eV": 2.38, "relaxation_energy_eV": 0.74, "mean_phonon_energy_meV": null, "huang_rhys_factor": null, "classical_barrier_to_nonradiative_capture_eV": null, "emission_peak_if_radiative_eV": 1.64, "emission_width_at_300_K_eV": 0.47}}, "ground_state": {"method": "r²SCAN", "program": "our DFT code", "energy_above_hull_meV_per_atom": 19, "magnetic_order_without_4f_moments": "none"}, "notes_on_the_results": {"notes": ["Charges from +4 to −4 were calculated, in a supercell of 56 atoms whose images lie 10.1 Å apart. There, at one mean-value k-point, away from Γ, VASP relaxed 32 defect structures with PBEsol, and then, with r²SCAN, the best at each charge that the defect held. A relaxation stops, often at its first step in the second functional, once it is predicted to gain under 4 meV more in the first or 8 meV in the second, and that gain is counted. One that runs out of steps may have up to 50 meV left. The size correction (after Kumagai and Oba) uses a static permittivity of 12.2 to 14.8 by axis. Of three sites it is on the one that is lowest at a charge of −4, by 0.17 and 0.17 eV in PBEsol. Its other charges were started only there, and on another site its levels may differ.", "The level (+4/+2) takes more than one electron at once (negative U), and there the charge +3 lies 0.56 eV higher. The level (+2/0) takes more than one electron at once, but there the charge +1 lies 0.05 eV higher, so near that a negative U isn't shown.", "At a charge of −1, with one unpaired electron and 77% of the atoms' spin on three Dy and one Zn, it has 1 Zn at 2.50 Å and 3 Dy at 2.80 to 2.94 Å, where S had 1 Zn at 2.36 Å and 3 Dy at 2.76 Å, and lies 0.4 Å off the site. At a charge of 0, it has 3 S at 2.60 to 3.13 Å, 2 Dy at 2.91 to 3.09 Å and 1 Zn at 3.00 Å, where S had 1 Zn at 2.36 Å and 3 Dy at 2.76 Å (of which 1 Dy is now 3.37 Å away and 1 Zn is now 3.65 Å away), and lies 1.9 Å off the site. At a charge of +2, it has 2 S at 2.41 to 2.56 Å and 1 Zn at 2.53 Å, where S had 1 Zn at 2.36 Å and 3 Dy at 2.76 Å (of which 3 Dy are now 3.02 to 4.82 Å away), and lies 1.8 Å off the site. At a charge of +4, it has 4 S at 2.34 to 2.40 Å, where S had 1 Zn at 2.36 Å and 3 Dy at 2.76 Å (of which 3 Dy are now 3.43 to 5.97 Å away and 1 Zn is now 3.33 Å away), and lies 3.2 Å off the site, and 2 Zn atoms have moved 0.6 to 0.7 Å away from the defect's site.", "These energies put the crystal 19 meV per atom above its competing phases of other formulas, which is within the functional's error, so it is taken as level with them, which narrows the chemical potentials' range or fixes them.", "At a charge of 0 the defect can capture a hole from the valence-band top, which frees 2.38 eV. The atoms then rearrange, by 23.8 amu^½ Å in mass-weighted distance, and give 0.74 eV to phonons, so the emission peaks at 1.64 eV. Of that relaxation, 0.18 eV is the correction for the cell's size, mostly for the ions' polarisation beyond it. The motion and its forces are only those within the cell. An atom moves by 1.5 Å or more, so that distance is too long if a like site lies nearer. By the forces that set off that motion, the phonons' mean energy is 22 meV, and so the Huang–Rhys factor is 34. That makes the band 0.30 eV wide at half its height in the cold, and 0.47 eV at 300 K. The two states' parabolas cross 0.91 eV up, which is the classical barrier to capture without light. Any error in HSE06's gap passes into these energies. This capture is at the level (+1/0), 2.38 eV above the valence-band top and 0.94 eV below the conduction-band bottom. That isn't among the levels above, since the state at a charge of +1 misses being stable by 0.05 eV where it comes nearest. In that state, with one unpaired electron and 55% of the atoms' spin on one Dy and one Zn, it has 1 Zn at 2.49 Å, 2 S at 2.52 to 2.81 Å and 2 Dy at 2.91 to 2.99 Å, where S had 1 Zn at 2.36 Å and 3 Dy at 2.76 Å (of which 1 Dy is now 4.44 Å away), and lies 1.5 Å off the site. One pair of parabolas doesn't describe so long a move, so the phonons' energy, the Huang–Rhys factor and the barrier can't be trusted. In our tests in GaN, this method's emission peaks were 0.15 to 0.9 eV too low.", "These numbers aren't settled, and are only for information. With the Fermi level at the valence-band top, the formation energy came out at 17.94 eV at a charge of −4.", "With the Fermi level less than 1.01 eV above the valence-band top its energy is below zero, so it would form until it had pushed the Fermi level back.", "At a charge of +4 it has moved so far that it is really an interstitial beside a vacancy. Only the nearest neighbours are listed, so longer bonds may be left out. HSE06 often makes so wide a gap too narrow, by a few tenths of an eV or, in the widest, by over 2 eV, so levels may lie further from one edge or both than is given, and one just inside the true gap may be missed. The edges' error also passes into the formation energies of charged states, and of those with a shallow or localised carrier.", "The remaining notes are on the crystal's structure and ground state.", "Learned potentials relaxed some other structures of this formula and put them higher, and DFT didn't calculate them, so one may still be lower."], "on_the_method": {"known_error": "This sort of defect wasn't checked systematically, but donors' levels deeper than 0.1 eV were 0.4 eV from measured ones on average, and anion vacancies' 0.6 eV; formation energies were 0.5 eV off for Schottky and Frenkel pairs, nearly all in halides, and a like calculation of neutral oxygen vacancies was 0.8 eV off."}}, "run_times": {"this_property": ["Our DFT code, r²SCAN single point (28 atoms, 18 k-points): 33 s on 4 vCPUs (Intel Xeon).", "Our DFT code, HSE06 single point (28 atoms, 18 k-points): 2.7 min on 32 vCPUs (Intel Xeon).", "Our DFT code, r²SCAN single point with band energies (28 atoms, 32 k-points, bands at 4 k-points): 10 s on 16 vCPUs (AMD EPYC).", "Our DFT code, r²SCAN DFPT Γ-point phonons, permittivity and Born charges with their ground state (28 atoms, 24 k-points, 192-point k-mesh for the field's response in a reduced basis): 13 min on 16 vCPUs (AMD EPYC).", "pydefect, finite-size charge corrections, 38 runs: 2 to 4 s each on 4 vCPUs (AMD EPYC), summing to 1.9 min.", "Its runs, timed or not, include those on the perfect crystal, and any on an element, but not those behind its hull of competing phases."]}}